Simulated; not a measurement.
{"formula": "CoIr2Zn", "space_group": "R3m", "property": "Mössbauer parameters", "of": {"nucleus": "193Ir"}, "method": {"name": "r²SCAN", "program": "dft", "known_error": "These runs use the DFT code's usual PAW data, as the ground state did."}, "notes": ["The hyperfine field rests on the calculated magnetic order, leaves out its orbital and dipolar parts, which can be as large, and isn't given as a value. It has hardly been tested at this nucleus, and may be several times off.", "Spin–orbit coupling is left out, which can move the gradients at and beside Ir. In our tests it moved some heavy elements' by next to nothing, and Bi's in Bi₂Se₃ by over half.", "The gradients are those of the magnetic state, whose order, uneven filling of the orbitals or slight distortion can give a site a gradient or an asymmetry that the structure's symmetry forbids.", "The remaining notes are on the crystal's structure and ground state.", "r²SCAN puts the magnetic metals Cr, Fe and Co too low in energy beside many of their compounds, so one that has been made can seem unstable, most of all where that element is among its competing phases.", "r²SCAN can give a metal moments that are too large, or that the real one lacks, and can choose the wrong order."], "values": {"sites": {"Ir1": {"isomer_shift_mm_per_s": 0.22, "quadrupole_splitting_mm_per_s": 1.01, "Vzz_1e21_V_per_m2": 6.52, "asymmetry": 0, "Vzz_axis": "along c", "contact_hyperfine_field_T": null}, "Ir2": {"isomer_shift_mm_per_s": 0.22, "quadrupole_splitting_mm_per_s": 1.15, "Vzz_1e21_V_per_m2": 7.43, "asymmetry": 0, "Vzz_axis": "along c", "contact_hyperfine_field_T": null}}, "mean_isomer_shift_mm_per_s": 0.22}, "structure": {"cell": {"a": 2.709, "c": 25.184}, "sites": [["Co", "3a", 0, 0, 0], ["Ir", "3a", 0, 0, 0.4146], ["Ir", "3a", 0, 0, 0.5852], ["Zn", "3a", 0, 0, 0.1667]], "relaxed_in": "r²SCAN", "starting_structure": "a calculated one from the Alexandria database"}, "ground_state": {"method": "r²SCAN", "program": "dft", "energy_above_hull_meV_per_atom": 36, "magnetic_order": "ferromagnetic"}, "notes_on_the_results": {"notes": ["The parameters are for atoms at rest. Velocities are for the γ ray of 73 keV. The splitting has the sign of eQVzz, for the ground level's tabulated quadrupole moment Q of +751 mb (Stone, IAEA, INDC(NDS)-0833, 2021). A site's number counts its element's sites in the structure's order.", "At Ir1 the calculation gives a contact hyperfine field of −33.9 T, counted as positive along the crystal's net spin moment.", "At Ir2 the calculation gives a contact hyperfine field of −34.1 T, counted as positive along the crystal's net spin moment.", "By Löwdin's projections in the DFT code, Ir1's d orbitals hold 8.10 electrons, and dxy + dx²−y² − (dxz + dyz)/2 − dz² is −0.31, with z along the axis of Vzz; Ir2's d orbitals hold 8.10 electrons, and dxy + dx²−y² − (dxz + dyz)/2 − dz² is −0.31, with z along the axis of Vzz. These counts move charge from anions to cations, so they compare only between sites with like neighbours, and to about 0.03 electron. A positive imbalance makes Vzz more positive, but uneven p orbitals, which aren't counted, often outweigh it.", "The isomer shift is against Ir metal, from the density at the nucleus by a straight line that is fitted to the measured shifts of 7 sites. So few sites make the known error itself unsure, and five of them are complex ions, which we calculated in salts of our own choice."]}, "run_times": {"this_property": ["r²SCAN single point with electric field gradients (4 atoms, 21,296 k-points, spin-polarised): 3.5 min on 16 vCPUs (Intel Xeon).", "r²SCAN single point with electric field gradients on a coarser k-mesh as a check (4 atoms, 8,192 k-points, spin-polarised): 2.6 min on 4 vCPUs (Intel Xeon).", "r²SCAN single point (4 atoms, 4,563 k-points, spin-polarised): 38 s on 16 vCPUs (AMD EPYC).", "Together these used 76 vCPU-minutes."]}}